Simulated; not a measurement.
{"step": "RuH2(PF3)2* → RuH2(PF3)* + PF3*", "face": "RuAl(100)", "about": "Part of a network of reactions for the thermal atomic layer deposition of RuAl on itself. The slab was cut from the crystal at rev-vdW-DF2's lattice (a = 2.993 Å), and is 8.8 Å thick, with its lowest 57% of atoms held and Al outermost. In rev-vdW-DF2 it had the lowest surface energy of 8 endings of 5 low-index faces that aren't polar, each in its smallest cell, at chemical potentials midway between those of the film's equilibria with its two neighbouring solids. In rev-vdW-DF2's tests of this slab with Cl, CO and an adatom, a finer k-mesh than the energies' moved an energy of adsorption by up to 0.02 eV (0.9%), a wider cell (where the site was the same) by 0.02 eV (0.9%), and more held layers by 0.02 eV (1.2%), where the percentages are of those energies' mean size.", "method": "Plane-wave PAW DFT in our DFT code. rev-vdW-DF2 made the structures and vibrations, from starts that learned potentials proposed, and r²SCAN+rVV10, optB88-vdW and RPBE are single points on those structures. optB88-vdW is close kin to rev-vdW-DF2, so their agreement shows little, and RPBE has no dispersion, so it binds large fragments too weakly. A star marks what is adsorbed. Each fragment is alone in its cell on a clean face, where a film that grows is crowded and rough. Energies are electronic, with no zero-point energy unless they say so. The slab is Al48Ru36, with its lowest 48 atoms held, in a cell of 1.07 nm² by 27.5 Å, with a dipole correction. Its k-mesh is 2×2 shifted for structures and 3×3 for energies, which are extrapolated from a Gaussian smearing of 0.2 eV. Each energy had a search for lower electronic states. rev-vdW-DF2's also tested for a magnet, and the other methods have spin only where it found one. Wavenumbers are with the slab held still, so by the reduced mass the stretch of a bond to one of its atoms is too low, by up to about half where that atom is much the lighter. Reactants and products are each at their lowest found, and apart, from runs that aren't among those timed here. Atoms count as bonded within 1.22 times the sum of their covalent radii plus 0.1 Å, and hollows of different stacking aren't told apart.", "search": "The learned potential PET-MAD began 18 scans and 40 guesses with the bonds half made, and refined the lowest, which it also tried at 24 other places. Another learned potential climbed from 32 copies of the lowest tops. DFT tried 3 of the lowest paths, and a lower one may exist. Moves between sites and conformers are taken to be faster than the step. One calculator jumped between all these structures, which is the likely cause of any warning on its trajectory's energy.", "known_errors": ["Against 15 barriers of small molecules on Ru, Rh, Ir and NiAl, derived from measurements (three are those of functionals that match molecular beams, one of them RPBE), the mean absolute error was 0.41 eV (46% of the mean size) in rev-vdW-DF2, 0.50 (55%) in r²SCAN+rVV10, 0.35 (39%) in optB88-vdW and 0.16 (18%) in RPBE. On average rev-vdW-DF2 put the 7 from the gas 0.56 eV (77%) too low, the 5 splittings on the surface 0.29 eV (31%) too low and the 3 recombinations 0.28 eV (22%) too high. In rev-vdW-DF2, 29 differences between them of over 0.2 eV (0.87 on average) were 58% off, and 86% had the right sign. So rev-vdW-DF2 missed our pass mark (0.2 eV and 25%, with differences under 50% off and 85% right in sign). RPBE met it. Trends between faces are barely tested. No measured case had a halogen, a precursor or a large ligand, or was on Mo or a silicide.", "In all 26 whole reactions that were checked against tabulated enthalpies (of metal halides, carbonyls and RuO₄), all four methods put the way from the gaseous precursor to the film too far uphill, by a mean 1.6 to 1.9 eV a molecule (47% to 57% of the mean size). Their spread doesn't show this error, and how it's shared among the steps is unknown.", "A random 162 steps were searched again on PET-MAD alone, about three times as hard and from another seed. In rev-vdW-DF2 its top was over 0.1 eV lower (about 14% of a typical barrier) in 24, and that much higher in 11. Only 10 of the lower ones were converged saddles that lead to the products, and those were at most 0.5 eV lower.", "As a test of the program alone, VASP made r²SCAN+rVV10 single points on the same structures for 1099 steps of smaller fragments without spin. Its barriers differed from our DFT code's by a mean 0.004 eV (0.6% of their mean size), and by at most 0.03."], "outcome": "The top is a saddle that was converged on DFT's forces, with a negative curvature along its mode. DFT relaxations from its two sides gave the structures before and after it. Those could stop at 0.05 eV/Å, so either may be a shelf and no true minimum.", "top_above_the_reactants_eV": {"rev-vdW-DF2": 1.74, "r²SCAN+rVV10": 2.1, "optB88-vdW": 1.65, "RPBE": 1.51, "range": "0.59 eV, 34% of their mean size (0.45 eV without RPBE)"}, "rates": {"about": "By transition-state theory, at kT/h over the highest in free energy of the top and the two sides, with no tunnelling, diffusion or count of equivalent paths. Where two fragments meet, a constant is per site, and is to be multiplied by both coverages. The adsorbate's atoms vibrate harmonically on a rigid slab, with imaginary modes and those under 50 cm⁻¹ raised to that, which understates the entropy of what is loosely bound.", "°C": [200, 300, 400], "forward": {"rev-vdW-DF2_zero_point_change_to_the_top_eV": -0.05, "rev-vdW-DF2_prefactor_over_the_top_at_300_°C_per_s": "1.2e+14", "log10_rate_constant_per_s": {"rev-vdW-DF2": [-4.0, -0.8, 1.5], "r²SCAN+rVV10": [-7.8, -3.9, -1.2], "optB88-vdW": [-3.1, 0.0, 2.1], "RPBE": [-1.6, 1.2, 3.2], "range": [6.2, 5.1, 4.4], "range_without_RPBE": [4.7, 3.9, 3.3]}}, "backward": {"rev-vdW-DF2_zero_point_change_to_the_top_eV": 0.04, "rev-vdW-DF2_prefactor_over_the_top_at_300_°C_per_s": "2.5e+13", "log10_rate_constant_per_s": {"rev-vdW-DF2": [-3.1, -0.3, 1.7], "r²SCAN+rVV10": [-0.9, 1.6, 3.4], "optB88-vdW": [-3.8, -0.8, 1.3], "RPBE": [-1.7, 0.9, 2.8], "range": [2.9, 2.4, 2.1], "range_without_RPBE": [2.9, 2.4, 2.1]}}}, "in_rev-vdW-DF2": {"apart": {"RuH2(PF3)2*": "Ru to 4 Al and 1 Ru; H to 1 Al (×2)", "RuH2(PF3)*": "Ru to 4 Al and 1 Ru; H to 1 Al (×2)", "PF3*": "P to 4 Al; F to 1 Al (×2)"}, "along_the_path": {"before": {"eV_against_the_top_on_the_structures_mesh": -1.71, "parting_Ru1–P7_Å": 2.19, "bonded": "Ru to 4 Al and 1 Ru; H to 1 Al (×2)"}, "top": {"eV_against_the_top_on_the_structures_mesh": 0.0, "parting_Ru1–P7_Å": 3.89, "bonded": "Ru to 4 Al and 1 Ru; H to 1 Al (×2)"}, "after": {"eV_against_the_top_on_the_structures_mesh": -0.26, "parting_Ru1–P7_Å": 4.8, "bonded": "Ru to 4 Al and 1 Ru; P to 1 Al; H to 1 Al (×2)"}}, "at_the_top": {"bonds_to_the_slab_Å": {"Ru1–Al(s)": [2.48, 2.55, 2.56, 2.66], "Ru1–Ru(s)": [3.01], "H10–Al(s)": [1.78], "H11–Al(s)": [1.78]}, "own_bonds_Å": {"Ru1–P3": 2.18, "F2–P3": 1.59, "P3–F4": 1.59, "P3–F5": 1.59, "F6–P7": 1.6, "P7–F8": 1.59, "P7–F9": 1.6, "Ru1–H10": 1.73, "Ru1–H11": 1.73}, "bader_charge_e": -2.19, "bader_charges_e": {"Ru1": -0.95, "F2": -0.8, "P3": 2.33, "F4": -0.79, "F5": -0.8, "F6": -0.8, "P7": 2.27, "F8": -0.79, "F9": -0.81}, "work_function_eV": {"clean": 3.36, "with_it": 4.87}, "d_band_centre_of_the_bonded_atoms_when_clean_eV": -1.24, "largest_move_of_a_slab_atom_Å": 0.17, "wavenumbers_cm-1": "31i 12 16 24 31 35 36 48 62 105 116 138 202 218 296 311 322 341 343 371 442 494 557 763 779 783 794 807 831 1111 1222 1481 1687", "structure_Å": "Ru1 0.00 0.00 1.65; F2 -1.46 1.02 4.42; P3 -0.76 -0.20 3.69; F4 0.15 -0.67 4.89; F5 -1.93 -1.26 3.92; F6 4.58 2.25 3.67; P7 3.24 1.61 3.09; F8 2.36 1.75 4.40; F9 3.68 0.08 3.26; H10 0.42 -1.66 1.89; H11 -0.22 1.70 1.88; Ru(s) 0.08 0.03 -1.36; Al(s) -0.31 2.05 0.14; Al(s) 2.09 0.44 0.06; Al(s) -1.94 -0.37 0.16; Al(s) 0.49 -1.99 0.14"}}, "run_times": ["a search for a fragment's poses with the learned potential PET-MAD (95 atoms): 528 s on 16 vCPUs (AMD EPYC).", "a search for a step's saddles with the learned potential PET-MAD (95 atoms): 2,682 s on 16 vCPUs (Intel Xeon).", "rev-vdW-DF2 search for a saddle and its ends in our DFT code, with the learned potential PET-MAD choosing the steps, 3 runs (95 atoms): 350 to 7,778 s each on 16 vCPUs (AMD EPYC, Intel Xeon).", "rev-vdW-DF2 relaxation of a slab in our DFT code (84 atoms): 28 s on 16 vCPUs (AMD EPYC).", "rev-vdW-DF2 single point on a slab in our DFT code, with a search for lower electronic states, 3 runs (84 to 95 atoms): 16 to 226 s each on 16 vCPUs (AMD EPYC).", "r²SCAN+rVV10 single point on a slab in our DFT code, with a search for lower electronic states, 2 runs (84 to 95 atoms): 105 to 378 s each on 16 vCPUs (AMD EPYC, Intel Xeon).", "optB88-vdW single point on a slab in our DFT code, with a search for lower electronic states, 2 runs (84 to 95 atoms): 30 to 175 s each on 16 vCPUs (AMD EPYC, Intel Xeon).", "RPBE single point on a slab in our DFT code, with a search for lower electronic states, 2 runs (84 to 95 atoms): 25 to 34 s each on 16 vCPUs (AMD EPYC).", "searches for saddles and their ends with a learned potential, and not DFT (95 atoms): 36 s on one shared H100.", "rev-vdW-DF2 relaxation of a held top in our DFT code, with the learned potential PET-MAD choosing the steps (95 atoms): 153 s on 16 vCPUs (Intel Xeon).", "rev-vdW-DF2 force constants of an adsorbate by finite differences in our DFT code, 2 runs (95 atoms): 347 to 652 s each on 16 vCPUs (AMD EPYC, Intel Xeon)."]}